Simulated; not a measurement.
{"formula": "Li2Pb3Se4", "space_group": "C2/m", "property": "band gap", "method": {"name": "HSE06, without phonons or spin–orbit coupling, but for the values that name the coupling", "program": "dft", "known_error": "In our tests on 56 compounds of Tl, Pb or Bi, HSE06 without spin–orbit coupling missed the measured gap by 0.5 eV on average, and was usually too wide."}, "notes": ["HSE06's band edges were sought on its k-mesh, at points where the ground state's bands lie at or near their edges, and where its own levels pointed to a narrower gap. So a place that symmetry doesn't fix is usually taken from those bands, and is only rough.", "The change that spin–orbit coupling makes to the gap is from HSE06 made self-consistent with it.", "In our tests on 16 gaps under 4 eV, HSE06 with the coupling was 0.2 eV narrower than measured on average, and it can be 1 eV narrower in an ionic crystal.", "Coordinates of k are in the reciprocal axes of the conventional cell."], "values": {"band_gap_eV": 1.51, "gap_type": "indirect, but nearly direct", "valence_top_at": "near k = (0, 0.28, 0.5)", "conduction_bottom_at": "near k = (0.94, 0, −0.58)", "least_direct_gap_eV": 1.54, "least_direct_gap_at": "near k = (0.95, 0, −0.56)", "band_gap_with_spin_orbit_eV": 1.09, "least_direct_gap_with_spin_orbit_eV": 1.11}, "structure": {"cell": {"a": 13.894, "b": 4.272, "c": 9.557, "beta": 127.44}, "sites": [["Li", "4i", 0.3134, 0, 0.6334], ["Pb", "2a", 0, 0, 0], ["Pb", "4i", 0.3852, 0, 0.2603], ["Se", "4i", 0.0854, 0, 0.3787], ["Se", "4i", 0.3138, 0, 0.9058]], "relaxed_in": "r²SCAN+rVV10", "starting_structure": "a calculated one from the Alexandria database"}, "ground_state": {"method": "r²SCAN+rVV10", "program": "dft", "energy_above_hull_meV_per_atom": 51, "band_gap_eV": 1.31, "band_gap_with_spin_orbit_eV": 0.9, "magnetic_order": "none"}, "run_times": {"this_property": ["HSE06 single point with band energies, 2 runs (9 atoms): 22 s (24 k-points, bands at 4 k-points) and 99 s (81 k-points, bands at 10 k-points) on 16 vCPUs (Intel Xeon).", "HSE06+SOC single point with band energies (9 atoms, 24 k-points, bands at 4 k-points): 2.4 min on 16 vCPUs (Intel Xeon).", "Together these used 71 vCPU-minutes."]}}